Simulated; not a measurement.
{"formula": "Ba2SiP3", "space_group": "Cmce", "property": "band gap", "method": {"name": "HSE06, without phonons or spin–orbit coupling", "program": "dft", "known_error": "In our tests HSE06 closed several narrow gaps, of up to 0.3 eV, and an optical one of 0.75 eV. A zero can also be false where the real crystal has a lower symmetry."}, "structure": {"cell": {"a": 6.328, "b": 13.421, "c": 15.458}, "sites": [["Ba", "8f", 0, 0.0524, 0.1557], ["Ba", "8f", 0, 0.1421, 0.5638], ["Si", "8f", 0, 0.2461, 0.3457], ["P", "8e", 0.25, 0.3169, 0.25], ["P", "8f", 0, 0.0847, 0.3625], ["P", "8f", 0, 0.1516, 0.958]], "relaxed_in": "r²SCAN+rVV10", "starting_structure": "a calculated one from the Alexandria database"}, "values": {"band_gap_eV": 0.0}, "ground_state": {"method": "r²SCAN+rVV10", "program": "dft", "energy_above_hull_meV_per_atom": 92, "band_gap_eV": 0.0, "magnetic_order": "none"}, "run_times": {"this_property": ["HSE06 single point with band energies (24 atoms, 24 k-points, bands at 6 k-points): 27 s on 32 vCPUs (AMD EPYC)."]}}